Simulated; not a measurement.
{"formula": "Sc2Zr", "space_group": "C2/m", "property": "electric field gradients and quadrupole couplings", "method": {"name": "r²SCAN", "program": "dft", "known_error": "In our tests on 74 crystals, none a known magnet or with a U, 83 quadrupole couplings lay typically 10% from the measured ones, but small ones can be far off, and in four salts with nearly degenerate d orbitals Fe's Mössbauer splittings were mostly 1.6 to 3 times too large."}, "notes": ["The gradients are for atoms at rest. Vzz is the tensor's principal value of largest size. A coupling is the size of eQVzz/h, for the isotope's tabulated quadrupole moment Q (Stone, IAEA, INDC(NDS)-0833, 2021). A site's number counts its element's sites in the structure's order.", "The gradients are those of the magnetic state, whose order, uneven filling of the orbitals or slight distortion can give a site a gradient or an asymmetry that the structure's symmetry forbids. Where it makes a site's atoms differ, the largest is given. An NQR line leaves out the hyperfine field of that order, which would split it."], "caution": "Some of these results are doubtful; see the notes after them.", "structure": {"cell": {"a": 11.899, "b": 3.29, "c": 7.644, "beta": 103.48}, "sites": [["Sc", "4i", 0.134, 0, 0.0297], ["Sc", "4i", 0.1922, 0, 0.6378], ["Zr", "4i", 0.4783, 0, 0.6921]], "relaxed_in": "r²SCAN", "starting_structure": "a calculated one from the Materials Project"}, "values": {"sites": {"Sc1": {"Vzz_1e21_V_per_m2": -1.25, "asymmetry": 0.49, "Vzz_axis": "at 69° to its shortest bond (to Sc)", "isotope": "45Sc", "quadrupole_coupling_size_MHz": 6.65, "highest_NQR_line_MHz": 1.39}, "Sc2": {"Vzz_1e21_V_per_m2": 1.62, "asymmetry": 0.05, "Vzz_axis": "at 51° to its shortest bond (to Zr)", "isotope": "45Sc", "quadrupole_coupling_size_MHz": 8.64, "highest_NQR_line_MHz": 1.85}, "Zr": {"Vzz_1e21_V_per_m2": 5.71, "asymmetry": 0.74, "isotope": "91Zr", "quadrupole_coupling_size_MHz": 24.3, "highest_NQR_line_MHz": 6.7}}}, "ground_state": {"method": "r²SCAN", "program": "dft", "energy_above_hull_meV_per_atom": 5, "magnetic_order": "ferromagnetic", "kind_of_order_is_decided_in_this_method": false}, "notes_on_the_results": {"notes": ["At Zr, a coarser mesh of k-points may change the gradient by up to a quarter, or by 0.04 × 10²¹ V/m² where it is small.", "The remaining notes are on the crystal's structure and ground state.", "The magnetic order is undecided, since the lowest states are too close to rank with confidence. DFT often gives a metal weak moments that the real one lacks, so this one's may not be real."]}, "run_times": {"this_property": ["r²SCAN single point with electric field gradients, 2 runs (6 atoms, spin-polarised): 51 s (1,500 k-points) and 2.1 min (3,240 k-points) on 16 vCPUs (AMD EPYC)."]}}